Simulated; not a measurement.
{"formula": "CsNb4Br11", "space_group": "Pmma", "property": "point defect", "of": {"defect": "Cl on Br's site", "site": ["Br", "4j", 0.0873, 0.5, 0.2224]}, "method": {"name": "r²SCAN+rVV10 supercell at one k-point, searched from several starting structures in PBEsol, corrected for its size, and set against HSE06's band edges", "program": "VASP 6.6.1, with our DFT code for the band edges and the permittivity, and pydefect 0.10.1 for the correction"}, "notes": ["Br₂ and Cl₂ are taken as no richer than at 1000 K and 1 bar, and all else is at 0 K.", "An electron that might trap itself beside it wasn't sought. Only the nearest neighbours are listed, so longer bonds may be left out."], "caution": "The crystal's structure or ground state is in some doubt; see the notes after the results.", "values": {"host_band_gap_eV": 1.09, "stable_charges": [0], "transition_levels": [], "formation_energy_with_fermi_level_at_valence_band_top_eV": {"0": 0.09}, "formation_energy_with_fermi_level_in_mid_gap_eV": 0.09, "growth_for_these_energies": {"favours_the_defect": "most", "chemical_potentials_from_elements_at_0_K_eV": {"Cl": -2.19, "Br": -1.43}, "in_equilibrium_with": ["solid CsNb₄Cl₁₁ from the Materials Project"]}}, "structure": {"cell": {"a": 16.961, "b": 7.289, "c": 7.014}, "sites": [["Cs", "2e", 0.25, 0, 0.4954], ["Nb", "4g", 0, 0.2934, 0], ["Nb", "4j", 0.1388, 0.5, 0.8787], ["Br", "2f", 0.25, 0.5, 0.584], ["Br", "4i", 0.0849, 0, 0.1379], ["Br", "4j", 0.0873, 0.5, 0.2224], ["Br", "4k", 0.25, 0.2623, 0.0137], ["Br", "8l", 0.0778, 0.245, 0.6777]], "relaxed_in": "r²SCAN+rVV10", "starting_structure": "a measured one from the Crystallography Open Database"}, "ground_state": {"method": "r²SCAN+rVV10", "program": "our DFT code", "energy_above_hull_meV_per_atom": 0, "magnetic_order": "none"}, "notes_on_the_results": {"notes": ["Charges from +2 to −2 were calculated, in a supercell of 64 atoms whose images lie 10.1 Å apart. There, at one mean-value k-point, away from Γ, VASP relaxed 18 defect structures with PBEsol, and then, with r²SCAN+rVV10, the best at each charge that the defect held. A relaxation stops, often at its first step in the second functional, once it is predicted to gain under 4 meV more in the first or 8 meV in the second, and that gain is counted. One that runs out of steps may have up to 50 meV left. The size correction (after Kumagai and Oba) uses a static permittivity of 6.5 to 9.9 by axis, from our DFT code's perturbation theory with r²SCAN. That functional gives this crystal a direct gap of only 0.51 eV, so the permittivity is a rough one, from a coarse k-mesh that avoids the points of high symmetry. Of three sites it is on the one that is lowest at a charge of 0, by 0.07 and 0.09 eV in PBEsol. Its other charges were started only there, and on another site its levels may differ. Of the five sites that Br has, only three were calculated.", "Aligned by the mean electrostatic potential, HSE06's valence-band top lies 0.35 eV below r²SCAN+rVV10's, and its conduction-band bottom 0.29 eV above r²SCAN+rVV10's, whose gap is 0.46 eV with the supercell's settings. Unless it is said below, a deep level stays put while those edges move, so its depth changes by that edge's shift.", "The defect is neutral at every Fermi level, with no level in the gap.", "At a charge of 0, it has 3 Nb at 2.45 to 2.51 Å, where Br had 3 Nb at 2.56 to 2.63 Å.", "The remaining notes are on the crystal's structure and ground state.", "In r²SCAN+rVV10, a gap as narrow as this crystal's is often half the real one, or less."], "on_the_method": {"known_error": "This sort of defect wasn't checked systematically, but donors' levels deeper than 0.1 eV were 0.4 eV from measured ones on average, and anion vacancies' 0.6 eV; formation energies were 0.5 eV off for Schottky and Frenkel pairs, nearly all in halides, and a like calculation of neutral oxygen vacancies was 0.8 eV off."}}, "run_times": {"this_property": ["Our DFT code, r²SCAN single point (32 atoms, 12 k-points): 16 s on 4 vCPUs (AMD EPYC).", "Our DFT code, r²SCAN single point (32 atoms, 60 k-points): 17 s on 16 vCPUs (AMD EPYC).", "Our DFT code, r²SCAN single point with band energies, 3 runs (32 atoms): from 9 s (24 k-points, bands at 4 k-points) to 27 s (36 k-points, bands at 39 k-points) on 16 vCPUs (AMD EPYC), summing to 58 s.", "Our DFT code, HSE06 single point with band energies (32 atoms, 12 k-points, bands at 2 k-points): 3.6 min on 32 vCPUs (AMD EPYC).", "Our DFT code, r²SCAN DFPT permittivity and Born charges with their ground state (32 atoms, 12 k-points): 12 min on 16 vCPUs (Intel Xeon).", "Our DFT code, r²SCAN DFPT Γ-point phonons with their ground state (32 atoms, 12 k-points): 86 min on 16 vCPUs (AMD EPYC).", "pydefect, finite-size charge corrections, 13 runs: 2 to 4 s each on 4 vCPUs, summing to 32 s.", "Its runs, timed or not, include those on the perfect crystal, and any on an element, but not those behind its hull of competing phases."]}}